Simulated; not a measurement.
{"formula": "VN", "space_group": "Fm-3m", "property": "phonon-limited electrical resistivity", "method": {"name": "An attempt at harmonic phonons and their coupling to each spin's electrons by linear response in PBEsol, without spin–orbit coupling", "program": "dft", "known_error": "It leaves out magnons and disorder of the spins, and in our tests it gave 0.24 to 0.79 times the measured resistivities of seven magnets that are ordered at 300 K, and Fe's current a polarisation of 21%, against 77% measured in a film (arXiv:2412.20531)."}, "notes": ["It's in PBEsol since the DFT code's linear response in r²SCAN doesn't take magnets.", "The remaining notes are on the crystal's structure and ground state.", "A real form can lie above another if it is made at high pressure or temperature. DFT can also misrank two forms, as r²SCAN puts rutile above anatase, and hcp Co above bcc.", "r²SCAN can give a metal moments that are too large, or that the real one lacks, and can choose the wrong order."], "caution": "The crystal's structure or ground state is in some doubt; see the notes after the results.", "structure": {"cell": {"a": 4.148}, "sites": [["V", "4a", 0, 0, 0], ["N", "4b", 0.5, 0.5, 0.5]], "relaxed_in": "r²SCAN", "starting_structure": "a measured one from the Crystallography Open Database"}, "values": {"resistivity_300K_microohm_cm": null}, "ground_state": {"method": "r²SCAN", "program": "dft", "energy_above_hull_meV_per_atom": 132, "magnetic_order": "antiferromagnetic"}, "notes_on_the_results": {"notes": ["No value is given. PBEsol loses its moments, so the response would be of another state than the ground state's.", "The remaining notes are on the crystal's structure and ground state.", "The crystal lies 132 meV per atom above another structure of this formula, one from the Materials Project in space group P-6m2.", "In its magnetic order, a distortion strains the crystal by up to 2.0%, which is averaged out in the structure that is given."]}, "run_times": {"this_property": ["PBEsol single point (4 atoms, 256 k-points, spin-polarised): 1 s on 4 vCPUs (AMD EPYC).", "PBEsol relaxation, 2 runs (4 atoms): 9 s (972 k-points, spin-polarised, 7 steps) and 28 s (6,144 k-points, 6 steps) on 4 vCPUs.", "PBEsol relaxation (4 atoms, 6,144 k-points, spin-polarised, 2 steps): 12 s on 16 vCPUs (Intel Xeon).", "Together these used 5.7 vCPU-minutes."]}}